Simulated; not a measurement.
{"formula": "Ni2NbGa", "space_group": "Fm-3m", "property": "surface energy and work function", "of": {"face": "(1 0 0)", "terminations": ["2 Ni, with NbGa at 1.48 Å beneath it as cut", "NbGa, with 2 Ni at 1.48 Å beneath it as cut"]}, "method": {"name": "r²SCAN on a slab", "program": "dft", "known_error": "In our r²SCAN tests, work functions were 0.2 eV too low on average and up to 0.7 (37 faces of 16 crystals), and five elements' mean surface energies within 21% of measurement; compounds' are untested."}, "notes": ["The slab has no spin, so any moment that Ni would take up at the face is left out.", "The surface stress is rough: in our test on one face of a metal, it went from 0.8 to 1.9 N/m with the mesh and the thickness.", "The cut breaks 22.7 Ni–Ga (2.57 Å), 22.7 Ni–Nb (2.57 Å), 11.4 Nb–Ga (2.97 Å) and 11.4 Ni–Ni (2.97 Å) bonds per nm², for the two new faces together.", "The slab's two sides differ, so its energy and stress are their means, and any pair of numbers is in the order of the terminations.", "The slab is bare and stoichiometric. A learned potential (PET-OMat) chose its cut and starting positions, from which r²SCAN relaxed it, with its middle held. A reconstruction may have been missed, and no other thickness was tried.", "The remaining notes are on the crystal's structure and ground state.", "A real form can lie above another if it is made at high pressure or temperature. DFT can also misrank two forms, as r²SCAN puts rutile above anatase, and hcp Co above bcc."], "structure": {"cell": {"a": 5.934}, "sites": [["Ni", "8c", 0.25, 0.25, 0.25], ["Nb", "4a", 0, 0, 0], ["Ga", "4b", 0.5, 0.5, 0.5]], "relaxed_in": "r²SCAN", "starting_structure": "a calculated one from the Materials Project", "slab": {"atoms": 20, "thickness_A": 14.8, "surface_cell": {"a": 4.2, "b": 4.2, "gamma": 90.0}}}, "values": {"mean_surface_energy_J_per_m2": 2.43, "work_function_eV": [4.75, 4.02], "mean_tensile_surface_stress_averaged_over_directions_N_per_m": 3.3, "outer_atoms_move_out_from_slab_middle_A": [{"Ni": -0.15}, {"Nb": -0.06, "Ga": 0.01}]}, "ground_state": {"method": "r²SCAN", "program": "dft", "energy_above_hull_meV_per_atom": 40, "magnetic_order": "none"}, "notes_on_the_results": {"notes": ["Another cut of this face gives 2.52 J/m².", "The remaining notes are on the crystal's structure and ground state.", "The crystal lies 40 meV per atom above another structure of this formula, one from Alexandria in space group P6_3/mmc."]}, "run_times": {"this_property": ["The learned potential PET-OMat, first guess at the structure, which DFT may not use (4 atoms): 7 s on 4 vCPUs (Intel Xeon).", "The learned potential PET-OMat, screening and relaxations of candidate slabs, 3 runs (at most 112 atoms): from 25 s (1 face) to 76 s (7 faces) on 16 vCPUs (Intel Xeon), summing to 2.2 min.", "r²SCAN relaxation in a fixed cell, 5 runs (cell with vacuum): from 16 s (20 atoms, 81 k-points, 6 steps) to 62 s (40 atoms, 45 k-points, 6 steps) on 16 vCPUs (AMD EPYC), summing to 3.1 min.", "r²SCAN single point, 7 runs: from 16 s (20 atoms, 169 k-points, cell with vacuum) to 70 s (40 atoms, 104 k-points, cell with vacuum) on 16 vCPUs (AMD EPYC), summing to 4.6 min.", "r²SCAN single point, 3 runs (4 atoms): from 35 s (3,211 k-points) to 73 s (4,030 k-points) on 4 vCPUs (AMD EPYC), summing to 2.5 min.", "Together these used 2.8 vCPU-hours.", "These runs were for 5 cuts of its faces together."]}}